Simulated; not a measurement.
{"material": "amorphous SiO₂/largely crystalline HfO₂ with an oxide layer of 50% Ge and 50% Ra", "family": "dipole layers between amorphous silica and largely crystalline hafnia", "design": {"dopant": "Ra", "codopant": "Ge", "share": 50}, "added_cations_1e14_per_cm2": {"Ge": 3.63, "Ra": 3.63}, "method": "Learned potentials made this structure. NEP89 quenched the two films, and PET-MAD relaxed them, and then, with every mass set to 25 u, melted the middle of the stack at 5000 K, held it at 3200 K for 4.5 ps, cooled it to 1400 K in 9 ps and then to 100 K, and relaxed it. r²SCAN at 500 eV (PAW, Γ point, dipole correction) then relaxed it for up to 12 steps, towards 0.12 eV/Å. Atoms tagged 0 stayed where the potentials put them, and those tagged 2 moved as one body. The undoped stacks' and crystalline oxides' values were calculated beforehand in the DFT code, with the same PAW files. A threshold shift is the vacuum step of a blank, which is the same stack with a layer of HfO₂, less this stack's.", "check_against_measurements": "This method missed its check: for six elements, differences between mean shifts were 0.32 V off, where 0.25 was allowed and predicting no change gives 0.44. That supports a large change's direction, and not its size. The other quantities are unchecked. No measured shift was compared for Ge. No measured shift was compared for Ra.", "limits": "There is no silicon channel, gate metal or fixed charge, and the layer was put at the interface by hand. The potentials have no explicit long-range electrostatics. PET-MAD's energies favour large dipoles more than r²SCAN's do, so it probably exaggerates differences between layers. The slab's free faces can set its gap. The melt's height is fixed by an assumed volume for each oxide, which the added thickness mostly repeats.", "note": "This is one small glass. Its step scatters from glass to glass by 0.6 to 1.2 V, depending on the layer, so only the mean of many is a prediction. A state's shares are as the DFT code divides it among the atoms, and another division would give other shares.", "zero_of_the_shifts": "The blank only adds HfO₂ to HfO₂, which should shift nothing, yet its vacuum step lies 0.26 ± 0.05 V from that of the stack with no layer, for an unknown cause. So the zero of these shifts is unsure by about that much, and those from the blank were mostly more negative than the measured ones.", "threshold_shift_of_all_cells_V": {"mean": -0.895, "standard_error": 0.082, "cells": 118, "mean_from_the_stack_with_no_layer": -0.644}, "r2SCAN": {"vacuum_step_hafnia_less_silica_eV": -0.966, "slab_gap_eV": 3.841, "highest_filled_state_shares": {"O": 0.94, "Si": 0.05, "Hf": 0.0, "Ra": 0.01, "Ge": 0.01}, "lowest_empty_state_shares": {"O": 0.65, "Si": 0.02, "Hf": 0.16, "Ra": 0.06, "Ge": 0.11}, "threshold_shift_V": -0.627, "largest_force_left_eV_per_angstrom": 0.162, "dopants": {"Ge": {"effective_coordination_number": 3.98, "oxygen_bond_angstrom": 1.746, "share_of_its_oxygens_on_Si": 0.38, "share_of_its_oxygens_on_Hf": 0.56}, "Ra": {"effective_coordination_number": 6.5, "oxygen_bond_angstrom": 2.827, "share_of_its_oxygens_on_Si": 0.29, "share_of_its_oxygens_on_Hf": 0.68}}, "Si_O_Si_bridges": 44, "oxygens_on_one_Si": 8, "O_O_bonds": 0}, "structure_from_the_learned_potentials": {"cell_angstrom": [10.5, 10.5, 30.0], "elements": "O O O Si O Si O Si O O O Si Si O Si O Si O O Si O O O Si Si O O O Si Si O Si O Si O Si O Si O Si O O Si O Si O O O O Si O O O O O O O O O O Si O Si O Si O O O O O Si O O O O O Hf O Hf Hf Hf Hf O O O O Hf O O Hf O O Hf O O Hf O O Hf O O O Hf O O O O Hf O Hf Hf O O O Hf O Hf O Hf O Hf O O Hf O O O O O O O O O O Hf Hf O Hf O Hf O O Hf O O O O O O Ra O Ge Ra O Ge O O Ra Ge O O Ge O Ra", "tags": "00010110010111000001011011011100011010101001101101001010110000110101000111112111221121212222221222112111212122122211121211122221211211212212211211111111111111111111", "positions_angstrom": [[5.747, 2.725, 7.827], [1.735, 3.892, 5.859], [0.318, 4.396, 8.005], [6.344, 2.992, 9.249], [6.294, 5.914, 7.687], [5.017, 3.624, 11.731], [1.922, 4.003, 10.105], [0.259, 4.372, 6.378], [9.318, 0.576, 5.597], [7.905, 5.327, 12.238], [5.131, 6.697, 5.592], [0.565, 8.778, 12.002], [0.74, 4.921, 9.467], [3.529, 3.297, 12.214], [8.843, 1.992, 6.257], [10.344, 5.91, 5.974], [7.461, 5.685, 8.789], [9.013, 8.357, 6.237], [1.593, 8.544, 7.961], [5.76, 9.076, 11.723], [6.5, 4.325, 5.636], [5.52, 8.938, 10.124], [1.341, 10.255, 11.839], [5.953, 2.95, 6.238], [1.605, 7.884, 9.423], [6.873, 10.313, 11.916], [3.918, 0.04, 8.824], [10.058, 4.963, 10.643], [9.488, 5.076, 12.187], [4.211, 8.947, 9.177], [9.634, 3.344, 5.767], [9.035, 6.769, 6.439], [1.346, 0.962, 8.629], [2.067, 3.709, 11.677], [5.717, 2.248, 12.294], [6.416, 5.857, 6.058], [0.448, 8.245, 10.469], [2.049, 9.017, 6.478], [5.148, 3.628, 10.133], [10.226, 0.905, 8.66], [6.946, 6.411, 10.119], [4.352, 7.884, 7.93], [3.193, 3.701, 6.587], [1.468, 6.314, 9.198], [6.648, 6.143, 11.675], [0.735, 9.336, 5.621], [3.006, 8.348, 10.09], [6.468, 7.654, 12.261], [9.304, 1.963, 7.826], [6.889, 1.382, 11.511], [8.743, 6.346, 8.012], [9.842, 10.011, 7.933], [1.286, 2.321, 11.877], [4.4, 3.028, 5.674], [6.754, 1.578, 9.913], [3.531, 5.275, 7.068], [5.433, 5.147, 12.145], [1.774, 5.036, 12.538], [7.236, 1.981, 5.922], [2.794, 10.474, 6.586], [9.833, 9.723, 6.333], [7.792, 6.409, 5.484], [0.32, 1.031, 11.703], [3.232, 6.148, 17.687], [3.943, 6.858, 6.694], [9.988, 0.992, 10.295], [7.516, 4.09, 9.106], [10.016, 6.363, 13.025], [2.828, 7.73, 5.88], [3.059, 2.506, 7.709], [2.815, 0.906, 7.938], [4.571, 9.378, 12.692], [7.076, 1.657, 18.558], [5.637, 6.619, 16.514], [0.538, 4.178, 17.947], [9.907, 10.046, 18.919], [0.468, 5.63, 24.086], [4.7, 8.706, 18.242], [7.3, 5.976, 17.465], [0.791, 0.235, 20.201], [2.219, 8.294, 22.981], [7.466, 5.631, 24.086], [9.276, 8.169, 20.874], [1.551, 5.502, 20.096], [7.468, 6.883, 22.502], [6.67, 5.345, 19.571], [9.217, 8.294, 22.984], [5.522, 8.103, 20.841], [7.465, 4.159, 22.698], [5.714, 3.043, 22.988], [0.466, 9.409, 22.698], [9.215, 4.483, 24.513], [7.468, 0.378, 24.092], [7.465, 1.632, 22.51], [2.16, 9.798, 18.84], [0.467, 0.377, 24.092], [5.721, 9.731, 24.514], [2.217, 4.481, 24.516], [0.432, 3.845, 19.979], [2.692, 0.309, 20.908], [7.47, 9.412, 22.695], [0.629, 1.904, 19.348], [7.776, 6.814, 20.483], [9.429, 5.7, 20.094], [5.712, 1.675, 24.465], [3.501, 2.566, 18.529], [2.215, 6.923, 24.454], [0.48, 7.12, 20.208], [5.717, 6.926, 24.456], [3.966, 5.63, 24.084], [1.909, 4.931, 16.796], [3.963, 4.157, 22.696], [9.215, 9.729, 24.516], [9.218, 1.673, 24.465], [9.08, 8.646, 17.697], [7.563, 7.623, 18.69], [1.523, 9.23, 17.08], [2.214, 1.671, 24.467], [5.947, 0.188, 17.883], [5.714, 4.485, 24.51], [3.849, 1.917, 20.41], [0.47, 7.694, 18.229], [7.514, 9.83, 17.033], [2.215, 3.04, 22.991], [0.466, 6.882, 22.501], [3.967, 6.883, 22.501], [2.219, 9.728, 24.512], [1.4, 5.951, 15.2], [9.219, 6.924, 24.458], [5.571, 3.048, 20.739], [2.225, 8.115, 20.836], [0.466, 1.63, 22.509], [2.28, 3.161, 20.901], [1.915, 0.715, 16.484], [9.215, 3.042, 22.99], [3.888, 9.207, 20.177], [3.964, 1.631, 22.509], [5.72, 8.294, 22.982], [8.625, 6.971, 16.46], [3.969, 0.378, 24.092], [3.971, 9.41, 22.698], [9.067, 3.137, 20.655], [7.352, 3.334, 19.624], [0.467, 4.157, 22.699], [10.243, 9.386, 16.182], [1.65, 7.929, 12.967], [4.659, 0.973, 16.56], [9.815, 3.846, 13.196], [8.081, 2.042, 14.873], [4.093, 5.551, 20.281], [2.752, 3.302, 16.048], [1.182, 6.34, 13.534], [9.473, 1.831, 16.991], [9.641, 9.003, 12.571], [3.167, 1.854, 16.989], [4.996, 0.342, 19.688], [3.059, 8.386, 16.078], [8.09, 8.781, 14.35], [8.925, 2.353, 13.459], [7.865, 4.081, 17.769], [10.099, 1.062, 13.174], [4.22, 7.485, 17.043], [8.185, 2.236, 11.883], [3.182, 0.492, 13.791]]}, "structure_after_r2SCAN": {"cell_angstrom": [10.5, 10.5, 30.0], "elements": "O O O Si O Si O Si O O O Si Si O Si O Si O O Si O O O Si Si O O O Si Si O Si O Si O Si O Si O Si O O Si O Si O O O O Si O O O O O O O O O O Si O Si O Si O O O O O Si O O O O O Hf O Hf Hf Hf Hf O O O O Hf O O Hf O O Hf O O Hf O O Hf O O O Hf O O O O Hf O Hf Hf O O O Hf O Hf O Hf O Hf O O Hf O O O O O O O O O O Hf Hf O Hf O Hf O O Hf O O O O O O Ra O Ge Ra O Ge O O Ra Ge O O Ge O Ra", "tags": "00010110010111000001011011011100011010101001101101001010110000110101000111112111221121212222221222112111212122122211121211122221211211212212211211111111111111111111", "positions_angstrom": [[5.747, 2.725, 7.827], [1.735, 3.892, 5.859], [0.318, 4.396, 8.005], [6.327, 3.016, 9.253], [6.294, 5.914, 7.687], [5.034, 3.694, 11.737], [1.954, 4.089, 10.103], [0.259, 4.372, 6.378], [9.318, 0.576, 5.597], [7.911, 5.385, 12.245], [5.131, 6.697, 5.592], [0.617, 8.902, 11.988], [0.724, 4.941, 9.468], [3.545, 3.343, 12.204], [8.843, 1.992, 6.257], [10.344, 5.91, 5.974], [7.461, 5.685, 8.789], [9.013, 8.357, 6.237], [1.593, 8.544, 7.961], [5.807, 9.158, 11.75], [6.5, 4.325, 5.636], [5.524, 8.985, 10.149], [1.384, 10.382, 11.825], [5.953, 2.95, 6.238], [1.588, 7.929, 9.439], [6.946, 10.394, 11.899], [3.918, 0.04, 8.824], [10.03, 4.953, 10.615], [9.493, 5.164, 12.163], [4.226, 8.95, 9.192], [9.634, 3.344, 5.767], [9.035, 6.769, 6.439], [1.346, 0.962, 8.629], [2.092, 3.804, 11.683], [5.744, 2.325, 12.307], [6.416, 5.857, 6.058], [0.443, 8.412, 10.44], [2.049, 9.017, 6.478], [5.142, 3.669, 10.13], [10.226, 0.905, 8.66], [6.966, 6.436, 10.113], [4.352, 7.884, 7.93], [3.193, 3.701, 6.587], [1.374, 6.37, 9.219], [6.67, 6.232, 11.69], [0.735, 9.336, 5.621], [3.018, 8.329, 10.082], [6.498, 7.735, 12.272], [9.304, 1.963, 7.826], [6.917, 1.466, 11.521], [8.743, 6.346, 8.012], [9.842, 10.011, 7.933], [1.255, 2.449, 11.872], [4.4, 3.028, 5.674], [6.75, 1.616, 9.922], [3.531, 5.275, 7.068], [5.444, 5.222, 12.13], [1.856, 5.121, 12.57], [7.236, 1.981, 5.922], [2.794, 10.474, 6.586], [9.833, 9.723, 6.333], [7.792, 6.409, 5.484], [0.342, 1.127, 11.683], [3.178, 6.783, 17.747], [3.943, 6.858, 6.694], [9.991, 1.043, 10.283], [7.516, 4.09, 9.106], [10.081, 6.473, 12.879], [2.828, 7.73, 5.88], [3.059, 2.506, 7.709], [2.815, 0.906, 7.938], [4.646, 9.571, 12.713], [7.039, 2.655, 18.812], [5.607, 7.459, 16.648], [0.606, 4.848, 18.089], [9.958, 10.9, 18.973], [0.424, 6.564, 24.284], [4.485, 9.254, 18.551], [7.246, 6.889, 17.686], [0.779, 0.928, 20.382], [2.176, 9.228, 23.18], [7.423, 6.565, 24.284], [9.19, 9.185, 21.075], [1.394, 6.337, 20.268], [7.425, 7.817, 22.701], [6.569, 6.344, 19.765], [9.174, 9.228, 23.182], [5.601, 9.0, 21.048], [7.422, 5.093, 22.896], [5.671, 3.977, 23.186], [0.423, 10.343, 22.897], [9.172, 5.417, 24.712], [7.425, 1.312, 24.29], [7.422, 2.566, 22.709], [2.183, 10.668, 19.008], [0.424, 1.311, 24.291], [5.678, 10.665, 24.712], [2.174, 5.415, 24.714], [0.467, 4.573, 20.13], [2.67, 1.184, 21.096], [7.426, 10.346, 22.893], [0.612, 2.644, 19.616], [7.53, 7.97, 20.648], [9.17, 6.764, 20.212], [5.669, 2.609, 24.663], [3.442, 3.259, 18.677], [2.172, 7.857, 24.652], [0.305, 7.929, 20.408], [5.674, 7.86, 24.654], [3.922, 6.564, 24.282], [1.933, 5.538, 16.849], [3.92, 5.091, 22.894], [9.172, 10.663, 24.715], [9.175, 2.607, 24.663], [9.066, 9.488, 17.814], [7.453, 8.635, 18.786], [1.499, 10.026, 17.276], [2.171, 2.605, 24.665], [6.051, 1.141, 18.152], [5.671, 5.419, 24.708], [3.842, 2.761, 20.583], [0.438, 8.552, 18.443], [7.569, 10.796, 17.249], [2.172, 3.974, 23.189], [0.423, 7.816, 22.699], [3.924, 7.817, 22.699], [2.176, 10.662, 24.71], [1.354, 6.324, 15.151], [9.176, 7.858, 24.656], [5.531, 3.964, 20.93], [2.085, 9.064, 21.029], [0.423, 2.564, 22.707], [2.294, 4.038, 21.074], [1.965, 1.443, 16.592], [9.172, 3.976, 23.188], [3.81, 10.041, 20.346], [3.921, 2.566, 22.707], [5.676, 9.228, 23.18], [8.602, 7.805, 16.65], [3.926, 1.312, 24.29], [3.928, 10.344, 22.896], [9.075, 4.11, 20.851], [7.338, 4.379, 19.86], [0.424, 5.091, 22.897], [10.266, 10.173, 16.308], [1.757, 8.023, 12.826], [4.754, 1.712, 16.753], [9.852, 3.974, 13.213], [8.181, 2.138, 14.893], [3.961, 6.404, 20.458], [2.898, 3.991, 16.139], [1.217, 6.491, 13.451], [9.432, 2.606, 17.218], [9.737, 9.073, 12.672], [3.232, 2.552, 17.1], [4.982, 1.133, 19.89], [2.99, 9.119, 16.226], [8.178, 9.607, 14.457], [8.972, 2.483, 13.455], [7.846, 5.007, 17.998], [10.084, 1.15, 13.13], [4.126, 8.183, 17.204], [8.195, 2.354, 11.887], [3.174, 0.643, 13.878]]}, "run_times": ["melt and quench of 2 cells with the learned potential PET-MAD, 64 runs (164 atoms): 2,034 to 4,594 s each on 4 vCPUs (AMD EPYC, Intel Xeon).", "r²SCAN relaxation, 128 runs (164 atoms): 271 to 3,019 s each on 16 vCPUs (AMD EPYC, Intel Xeon).", "HSE06 single point, 4 runs (164 atoms): 438 to 837 s each on 16 vCPUs (AMD EPYC, Intel Xeon)."]}